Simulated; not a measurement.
{"formula": "La5Sc", "space_group": "P-62m", "property": "Bader charges", "method": {"name": "r²SCAN, with Bader's analysis of the density", "program": "our DFT code", "known_error": "In our tests on over 100 crystals, our DFT code's and VASP's mean charges of an element differed by 0.01 e in the median, and by about 0.3 e at most, in perchlorates, where our DFT code's match a calculation with all the electrons."}, "notes": ["Sites are numbered by element in the order of the structure's list, and are given only where an element's atoms differ by 0.05 e or more.", "A Bader charge is not an oxidation state: in a salt it's usually smaller, and in an alloy it also counts how the atoms share the space.", "Our own script averages the atoms' charges, and gives any maximum of the density on a bond between two like atoms of a non-metal or metalloid to those atoms."], "caution": "Some of these results are doubtful; see the notes after them.", "values": {"mean_charges_e": null}, "structure": {"cell": {"a": 6.473, "c": 5.892}, "sites": [["La", "2c", "1/3", "2/3", 0], ["La", "3g", 0.3038, 0, 0.5], ["Sc", "1a", 0, 0, 0]], "relaxed_in": "r²SCAN", "starting_structure": "a calculated one from the Alexandria database"}, "ground_state": {"method": "r²SCAN", "program": "our DFT code", "energy_above_hull_meV_per_atom": 48, "magnetic_order": "antiferromagnetic"}, "notes_on_the_results": {"notes": ["A run for this analysis departs from the ground state's: a moment differs by 0.25 μB. So one of the two isn't converged, or they are in different states. For that reason its figures, which follow, don't count as the crystal's values.", "Bader charges, in e, as each element's mean: La +0.00 and Sc −0.01.", "Where an element's atoms differ, their charges by site are: La1 +0.20 and La2 −0.13.", "The atoms' regions have mean volumes, in Å³, of: La 37.0 and Sc 28.8.", "The remaining notes are on the crystal's structure and ground state.", "Another structure of this formula, one from Alexandria in space group Cmmm, lies 13 meV per atom below the crystal.", "DFT often gives a metal weak moments that the real one lacks, so this one's may not be real."]}, "run_times": {"this_property": ["Our DFT code, r²SCAN single point with Bader charges, 2 runs (12 atoms, 320 k-points, spin-polarised): 98 s to 1.8 min each on 16 vCPUs (Intel Xeon)."]}}